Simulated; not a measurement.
{"formula": "CdMnCrS4", "space_group": "Imma", "property": "Bader charges", "method": {"name": "r²SCAN, with Bader's analysis of the density", "program": "our DFT code", "known_error": "In our tests on over 100 crystals, our DFT code's and VASP's mean charges of an element differed by 0.01 e in the median, and by about 0.3 e at most, in perchlorates, where our DFT code's match a calculation with all the electrons."}, "notes": ["A Bader charge is not an oxidation state: in a salt it's usually smaller, and in an alloy it also counts how the atoms share the space.", "Our own script averages the atoms' charges, and gives any maximum of the density on a bond between two like atoms of a non-metal or metalloid to those atoms.", "Electrons between the atoms, as in an electride, count as an atom's unless the density has a maximum there.", "The remaining notes are on the crystal's structure and ground state.", "Without a U, r²SCAN can turn an insulating sulfide or selenide with moments into a metal, as r²SCAN did GaV₄S₈ in our tests, though most such metals had no gap in HSE06 either.", "r²SCAN can give a metal moments that are too large, or that the real one lacks, and can choose the wrong order."], "structure": {"cell": {"a": 7.249, "b": 7.267, "c": 10.519}, "sites": [["Cd", "4e", 0, 0.25, 0.6291], ["Mn", "4c", 0.25, 0.25, 0.25], ["Cr", "4a", 0, 0, 0], ["S", "8h", 0, 0.0271, 0.2296], ["S", "8i", 0.221, 0.25, 0.0105]], "relaxed_in": "r²SCAN", "starting_structure": "a calculated one from the Alexandria database"}, "values": {"mean_charges_e": {"Cd": 0.94, "Mn": 1.36, "Cr": 1.44, "S": -0.93}, "mean_basin_volumes_Å3": {"Cd": 20.1, "Mn": 10.4, "Cr": 9.9, "S": 24.5}}, "ground_state": {"method": "r²SCAN", "program": "our DFT code", "energy_above_hull_meV_per_atom": 30, "magnetic_order": "ferromagnetic"}, "run_times": {"this_property": ["Our DFT code, r²SCAN single point with Bader charges (14 atoms, 300 k-points, spin-polarised): 71 s on 16 vCPUs (Intel Xeon)."]}}